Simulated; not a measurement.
{"formula": "Sc2CuSe", "space_group": "Cmcm", "property": "plasma frequency and Fermi velocity", "method": {"name": "r²SCAN", "program": "The DFT code and BoltzTraP2 26.3.1", "known_error": "In our tests on 28 metals, its plasma frequencies missed the measured ones by 13% in the median and were mostly too high, most of all in the magnets Fe and FeSn, at 1.7 and 2.6 times the measured."}, "notes": ["BoltzTraP2 interpolated the bands from 1656 irreducible k-points. The sums over the Fermi surface are at 300 K, without spin–orbit coupling. The plasma frequency is Drude's, unscreened. All electrons are taken to have one mean free path λ, which isn't calculated. Correlations that make electrons heavier are left out."], "values": {"plasma_frequency_eV": 3.1, "rms_fermi_velocity_1e5_m_per_s": 3.69, "resistivity_times_mean_free_path_1e-16_ohm_m2": 19.5, "lowest_plasma_frequency_eV": 1.84, "highest_plasma_frequency_eV": 3.88, "resistivity_times_mean_free_path_along_best_axis_1e-16_ohm_m2": 12.8, "resistivity_times_mean_free_path_along_worst_axis_1e-16_ohm_m2": 51.0}, "structure": {"cell": {"a": 3.73, "b": 21.272, "c": 3.852}, "sites": [["Sc", "4c", 0, 0.0648, 0.25], ["Sc", "4c", 0, 0.3253, 0.25], ["Cu", "4c", 0, 0.4602, 0.25], ["Se", "4c", 0, 0.1929, 0.25]], "relaxed_in": "r²SCAN", "starting_structure": "a calculated one from the Alexandria database"}, "ground_state": {"method": "r²SCAN", "program": "dft", "energy_above_hull_meV_per_atom": 18, "magnetic_order": "none"}, "notes_on_the_results": {"notes": ["The plasma frequency is 3.88 eV along a, 3.23 along c and 1.84 along b, with a root mean square of 3.10. On their own k-mesh, these sums have 0.52 states per eV and atom at the Fermi level.", "The resistivity times λ is 12.8 × 10⁻¹⁶ Ω m² along a, 17.7 along c and 51.0 along b, with a harmonic mean of 19.5."]}, "run_times": {"this_property": ["r²SCAN single point with band energies (8 atoms, 384 k-points, bands at 108 k-points): 21 s on 4 vCPUs (AMD EPYC).", "r²SCAN single point with band energies, 7 runs (8 atoms, 384 k-points): from 10 s (bands at 320 k-points) to 16 s (bands at 265 k-points) on 16 vCPUs, summing to 95 s.", "BoltzTraP2, band interpolation and Boltzmann transport, 4 runs (8 atoms, 8 bands): from 3 s (108 irreducible k-points) to 18 s (1,656 irreducible k-points) on 4 vCPUs (AMD EPYC), summing to 31 s.", "Together these used 29 vCPU-minutes."]}}